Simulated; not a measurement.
{"formula": "TiVSe3", "space_group": "R-3", "property": "orbital make-up of the electronic states", "method": {"name": "r²SCAN, with Löwdin's projections of the states", "program": "our DFT code", "known_error": "In our tests on 61 crystals, our DFT code and VASP agreed within 0.05 eV on a centre and 1 point on a share nine times in ten, but another choice of orbitals often changes a share by 10 to 60% of itself, and typically moves a centre by 0.1 eV, or by 0.3 for an early metal's d and 0.7 for a metal's p."}, "notes": ["Our DFT code projects the states on free atoms' orbitals, made orthogonal by Löwdin's method, and our own script averages over energy, so counts and shares are approximate.", "A shell's centre is the mean energy of the middle 80% of its filled states, over all its element's atoms, and its marks are the means around their 10% and 90% points. Its count includes its share of the bonds, so a formally empty shell has one too.", "Energies are from the valence-band top, and states are counted down to −17 eV. A shell may have gaps between its marks, so its centre is a mean and needn't be a level. Weight in a distant band can pull a mark far out, and the centre too.", "The shares of the highest filled and the lowest empty state are means over any states that are degenerate with them. Those within 0.3 eV can differ, since a flatter band nearby can outweigh that state.", "The rest of the states lies in shells that aren't named, such as most elements' outer s, or in no orbital, as between the atoms. Most metals' empty p shells aren't projected on, so their neighbours' counts and shares take in part of that weight.", "These states are calculated without spin–orbit coupling, which would split Se 4p.", "The remaining notes are on the crystal's structure and ground state.", "r²SCAN can choose the wrong magnetic order, or give one to a crystal that really has none."], "caution": "The crystal's structure or ground state is in some doubt; see the notes after the results.", "structure": {"cell": {"a": 6.389, "c": 17.527}, "sites": [["Ti", "6c", 0, 0, 0.1685], ["V", "6c", 0, 0, 0.3366], ["Se", "18f", -0.0042, 0.3262, 0.2495]], "relaxed_in": "r²SCAN", "starting_structure": "a calculated one from the Alexandria database"}, "values": {"filled_shells": {"Ti 3d": {"electrons_per_atom": 2.7, "centre_eV": -2.96, "lower_mark_eV": null, "upper_mark_eV": -0.6}, "V 3d": {"electrons_per_atom": 3.8, "centre_eV": -1.58, "lower_mark_eV": -4.4, "upper_mark_eV": -0.3}, "Se 4p": {"electrons_per_atom": 4.6, "centre_eV": -3.38, "lower_mark_eV": -5.2, "upper_mark_eV": -1.5}}, "shares_within_0.3_eV_of_the_valence_band_top_percent": {"V 3d": 52, "Se 4p": 33, "Ti 3d": 13, "the rest": 2}, "shares_within_0.3_eV_of_the_conduction_band_bottom_percent": {"Ti 3d": 72, "V 3d": 16, "Se 4p": 9, "the rest": 4}, "shares_of_the_highest_filled_state_percent": {"V 3d": 57, "Se 4p": 36, "Ti 3d": 5, "the rest": 2}, "shares_of_the_lowest_empty_state_percent": {"Ti 3d": 73, "V 3d": 19, "Se 4p": 5, "the rest": 4}}, "ground_state": {"method": "r²SCAN", "program": "our DFT code", "energy_above_hull_meV_per_atom": 44, "magnetic_order": "antiferromagnetic"}, "notes_on_the_results": {"notes": ["Part of Ti 3d lies far down, among the s bands, which pull its lower mark down to −7.1 eV, so that isn't given as a value.", "The remaining notes are on the crystal's structure and ground state.", "Calculated moments can open a gap as narrow as this crystal's in one that is really a metal, as r²SCAN's do in TaSe₂, though a real gap may also be wider."]}, "run_times": {"this_property": ["Our DFT code, r²SCAN single point with density of states (20 atoms, 6×6×6 k-mesh, 10×10×10 k-mesh for the density of states, spin-polarised): 3.6 min on 16 vCPUs (Intel Xeon)."]}}